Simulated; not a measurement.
{"series": "Binding of NH₃, to give Co(II) with n × ammonia, at a net charge of +2", "what_changes": "the number of ligands, n", "about": "These values are gathered from the members' own records, and the series may have further members that aren't given here. A pair of members is compared in the methods that have both. The methods disagree on it if two put it in opposite orders, each by more than any stated margin, and it's otherwise too close to tell if one is within that margin. Signs are counted likewise. A percentage is null where the mean size is within the margin. Agreement between methods doesn't show that they're right.", "quantities": [{"quantity": "log₁₀ K of binding, with 12 outer waters", "methods_and_checks": ["Single points in def2-TZVPD and SMD water, with any CCSD(T) in a local approximation (DLPNO) and near its basis limit, on B3LYP-D4's structures and vibrations of the lowest forms that a learned potential proposed, at 25 °C. Any CCSD(T) has ωB97M-V's outer waters. All methods share their arrangements, which scatter by about 6 kJ/mol a solute, so small differences between members may be chance. Against 553 binding constants that were measured, or follow from measured constants, ωB97M-V's values with 12 outer waters were 2.5 powers of ten off on average (50% of their mean size), with a mean error of +1.8. The other methods' average misses were: PBE0-D3(BJ) 3.3, r²SCAN-D4 2.9, CCSD(T) 2.5 (on 131). Between like-charged cases that differ only in the ion or the ligand, the 2741 changes were off by 67% of their measured mean size, and 92% of the 1754 of a power of ten or more had the right sign. Within one oxidation state, the 2708 changes were off by 67% of their measured mean size, and 92% of the 1736 of a power of ten or more had the right sign. The check of ωB97M-V, whose marks were 2 powers of ten, 50% and 85%, was missed."], "members": [{"member": "n = 1", "note": "[Co(H₂O)₆]²⁺ + NH₃ ⇌ [Co(NH₃)(H₂O)₅]²⁺ + H₂O.", "ωB97M-V": 5.0, "PBE0-D3(BJ)": 5.6, "r²SCAN-D4": 5.1}, {"member": "n = 2", "note": "[Co(NH₃)(H₂O)₅]²⁺ + NH₃ ⇌ [Co(NH₃)₂(H₂O)₄]²⁺ + H₂O.", "ωB97M-V": 3.7, "PBE0-D3(BJ)": 3.9, "r²SCAN-D4": 3.1}, {"member": "n = 3", "note": "[Co(NH₃)₂(H₂O)₄]²⁺ + NH₃ ⇌ [Co(NH₃)₃(H₂O)₃]²⁺ + H₂O.", "ωB97M-V": 2.6, "PBE0-D3(BJ)": 2.3, "r²SCAN-D4": 2.2}, {"member": "n = 4", "note": "[Co(NH₃)₃(H₂O)₃]²⁺ + NH₃ ⇌ [Co(NH₃)₄(H₂O)₂]²⁺ + H₂O.", "ωB97M-V": 2.5, "PBE0-D3(BJ)": 2.7, "r²SCAN-D4": 1.8}, {"member": "n = 5", "note": "[Co(NH₃)₄(H₂O)₂]²⁺ + NH₃ ⇌ [Co(NH₃)₅(H₂O)]²⁺ + H₂O.", "ωB97M-V": 0.7, "PBE0-D3(BJ)": 0.6, "r²SCAN-D4": 0.2}, {"member": "n = 6", "note": "[Co(NH₃)₅(H₂O)]²⁺ + NH₃ ⇌ [Co(NH₃)₆]²⁺ + H₂O. Its record lists a doubt.", "ωB97M-V": 0.8, "PBE0-D3(BJ)": 0.1, "r²SCAN-D4": -0.1}], "agreement": {"margin": 0.5, "all methods": {"on_each_member's_sign": {"agree": 4, "disagree": 0, "too_close_to_tell": 2}, "on_each_pair's_order": {"agree": 13, "disagree": 0, "too_close_to_tell": 2}}, "PBE0-D3(BJ) against ωB97M-V": {"on_each_member's_sign": {"agree": 5, "disagree": 0, "too_close_to_tell": 1}, "on_each_pair's_order": {"agree": 13, "disagree": 0, "too_close_to_tell": 2}, "mean_difference": -0.0167, "mean_absolute_difference_as_percent_of_the_mean_size": 13.7, "mean_absolute_difference_in_changes_between_members_as_percent_of_their_mean_size": 27.4}, "r²SCAN-D4 against ωB97M-V": {"on_each_member's_sign": {"agree": 4, "disagree": 0, "too_close_to_tell": 2}, "on_each_pair's_order": {"agree": 13, "disagree": 0, "too_close_to_tell": 2}, "mean_difference": -0.5, "mean_absolute_difference_as_percent_of_the_mean_size": 20.9, "mean_absolute_difference_in_changes_between_members_as_percent_of_their_mean_size": 19.8}}}, {"quantity": "log₁₀ K of binding, with no outer waters", "methods_and_checks": ["Single points in def2-TZVPD and SMD water, with any CCSD(T) in a local approximation (DLPNO) and near its basis limit, on B3LYP-D4's structures and vibrations of the lowest forms that a learned potential proposed, at 25 °C. Each species' form was chosen by ωB97M-V, allowing for outer waters, and so needn't be its lowest without them, or in another method. Against 553 binding constants that were measured, or follow from measured constants, ωB97M-V's values with no outer waters were 9.3 powers of ten off on average (185% of their mean size), with a mean error of +9.3. The other methods' average misses were: PBE0-D3(BJ) 10.0, r²SCAN-D4 10.1, LC-ωPBE-D3(BJ) 10.4, CCSD(T) 9.1 (on 188). Between like-charged cases that differ only in the ion or the ligand, the 2741 changes were off by 121% of their measured mean size, and 93% of the 1754 of a power of ten or more had the right sign. Within one oxidation state, the 2708 changes were off by 120% of their measured mean size, and 93% of the 1736 of a power of ten or more had the right sign. The check of ωB97M-V, whose marks were 2 powers of ten, 50% and 85%, was missed."], "members": [{"member": "n = 1", "note": "[Co(H₂O)₆]²⁺ + NH₃ ⇌ [Co(NH₃)(H₂O)₅]²⁺ + H₂O.", "ωB97M-V": 4.8, "PBE0-D3(BJ)": 5.5, "r²SCAN-D4": 5.1, "LC-ωPBE-D3(BJ)": 5.8}, {"member": "n = 2", "note": "[Co(NH₃)(H₂O)₅]²⁺ + NH₃ ⇌ [Co(NH₃)₂(H₂O)₄]²⁺ + H₂O.", "ωB97M-V": 3.8, "PBE0-D3(BJ)": 4.5, "r²SCAN-D4": 4.1, "LC-ωPBE-D3(BJ)": 4.8}, {"member": "n = 3", "note": "[Co(NH₃)₂(H₂O)₄]²⁺ + NH₃ ⇌ [Co(NH₃)₃(H₂O)₃]²⁺ + H₂O.", "ωB97M-V": 3.6, "PBE0-D3(BJ)": 4.3, "r²SCAN-D4": 3.8, "LC-ωPBE-D3(BJ)": 4.6}, {"member": "n = 4", "note": "[Co(NH₃)₃(H₂O)₃]²⁺ + NH₃ ⇌ [Co(NH₃)₄(H₂O)₂]²⁺ + H₂O.", "ωB97M-V": 4.1, "PBE0-D3(BJ)": 4.7, "r²SCAN-D4": 4.2, "LC-ωPBE-D3(BJ)": 5.0}, {"member": "n = 5", "note": "[Co(NH₃)₄(H₂O)₂]²⁺ + NH₃ ⇌ [Co(NH₃)₅(H₂O)]²⁺ + H₂O.", "ωB97M-V": 2.8, "PBE0-D3(BJ)": 3.4, "r²SCAN-D4": 3.0, "LC-ωPBE-D3(BJ)": 3.6}, {"member": "n = 6", "note": "[Co(NH₃)₅(H₂O)]²⁺ + NH₃ ⇌ [Co(NH₃)₆]²⁺ + H₂O. Its record lists a doubt.", "ωB97M-V": 1.7, "PBE0-D3(BJ)": 2.2, "r²SCAN-D4": 1.7, "LC-ωPBE-D3(BJ)": 2.3}], "agreement": {"margin": 0.5, "all methods": {"on_each_member's_sign": {"agree": 6, "disagree": 0}, "on_each_pair's_order": {"agree": 12, "disagree": 0, "too_close_to_tell": 3}}, "PBE0-D3(BJ) against ωB97M-V": {"on_each_member's_sign": {"agree": 6, "disagree": 0}, "on_each_pair's_order": {"agree": 12, "disagree": 0, "too_close_to_tell": 3}, "mean_difference": 0.633, "mean_absolute_difference_as_percent_of_the_mean_size": 18.3, "mean_absolute_difference_in_changes_between_members_as_percent_of_their_mean_size": 7.1}, "r²SCAN-D4 against ωB97M-V": {"on_each_member's_sign": {"agree": 6, "disagree": 0}, "on_each_pair's_order": {"agree": 12, "disagree": 0, "too_close_to_tell": 3}, "mean_difference": 0.183, "mean_absolute_difference_as_percent_of_the_mean_size": 5.3, "mean_absolute_difference_in_changes_between_members_as_percent_of_their_mean_size": 10.7}, "LC-ωPBE-D3(BJ) against ωB97M-V": {"on_each_member's_sign": {"agree": 6, "disagree": 0}, "on_each_pair's_order": {"agree": 12, "disagree": 0, "too_close_to_tell": 3}, "mean_difference": 0.883, "mean_absolute_difference_as_percent_of_the_mean_size": 25.5, "mean_absolute_difference_in_changes_between_members_as_percent_of_their_mean_size": 13.8}}}, {"quantity": "the product's shortest bond from the centre to that ligand, in Å", "methods_and_checks": ["B3LYP-D4 in C-PCM water, with no outer waters. Each species' form was chosen by ωB97M-V, allowing for outer waters, and so needn't be its lowest without them, or in another method."], "members": [{"member": "n = 1", "note": "In [Co(NH₃)(H₂O)₅]²⁺.", "B3LYP-D4": 2.113}, {"member": "n = 2", "note": "In [Co(NH₃)₂(H₂O)₄]²⁺.", "B3LYP-D4": 2.131}, {"member": "n = 3", "note": "In [Co(NH₃)₃(H₂O)₃]²⁺.", "B3LYP-D4": 2.138}, {"member": "n = 4", "note": "In [Co(NH₃)₄(H₂O)₂]²⁺.", "B3LYP-D4": 2.159}, {"member": "n = 5", "note": "In [Co(NH₃)₅(H₂O)]²⁺.", "B3LYP-D4": 2.171}, {"member": "n = 6", "note": "In [Co(NH₃)₆]²⁺.", "B3LYP-D4": 2.202}]}]}